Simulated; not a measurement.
{"formula": "Be2SnGeAs4", "space_group": "I-4", "property": "refractive index and optical absorption", "method": {"name": "r²SCAN by independent particles, moved to HSE06's gap, without excitons, local fields, phonons or spin–orbit coupling", "program": "dft", "known_error": "In our tests on 54 crystals with direct gaps over 1.2 eV, it missed the refractive index measured below the gap by 3% on average, while Abbe numbers were about a quarter too high, and absorption near the edge was often only half the measured."}, "notes": ["The onsets share the error of HSE06's gap. In our tests on 150 semiconductors to which it gave 1 to 4 eV, HSE06 missed the measured gap by 0.3 eV on average, and was up to about 1 eV too narrow in ionic ones.", "The remaining notes are on the crystal's structure and ground state.", "With spin–orbit coupling a gap in r²SCAN is usually too narrow, so it needn't be nearer the real one than the gap without."], "caution": "Some of these results are doubtful; see the notes after them.", "values": {"refractive_index_at_long_wavelengths": 3.28, "electronic_permittivity": 10.7, "refractive_index_at_589_nm": 3.93, "refractive_index_at_589_nm_by_polarisation": {"across c": 3.99, "along c": 3.8}, "birefringence_at_long_wavelengths": 0.1, "birefringence_at_589_nm": 0.183, "abbe_number": null, "onset_of_direct_absorption_at_1_per_μm_eV": 2.03, "onset_above_band_gap_eV": 0.72, "onset_of_direct_absorption_at_10_per_μm_eV": 2.51, "direct_absorption_at_589_nm_per_μm": 1.7, "efficiency_of_an_ideal_solar_cell_0.5_μm_thick_by_direct_absorption_percent": 14.5}, "structure": {"cell": {"a": 5.509, "c": 11.078}, "sites": [["Be", "2a", 0, 0, 0], ["Be", "2c", 0, 0.5, 0.25], ["Sn", "2b", 0, 0, 0.5], ["Ge", "2d", 0, 0.5, 0.75], ["As", "8g", 0.21, 0.2363, 0.1298]], "relaxed_in": "r²SCAN", "starting_structure": "a calculated one from the Open Quantum Materials Database"}, "ground_state": {"method": "r²SCAN", "program": "dft", "energy_above_hull_meV_per_atom": 11, "magnetic_order": "none"}, "notes_on_the_results": {"notes": ["Every transition is moved up by 0.38 eV, which makes the least direct gap 1.61 eV, as in HSE06. The band gap in HSE06 is 1.30 eV, and without phonons nothing is absorbed between the two.", "The transition across r²SCAN's least direct gap, at Γ, is weak: its Kane energy 2|p|²/m is 0.34 eV, as a mean over polarisations (0.51 across c and 0.00 along c). That is summed over the 2 transitions within about 0.03 eV of the lowest. The first transition at that point whose mean Kane energy is 1 eV or more lies 0.39 eV higher.", "Direct absorption that is under 1 per μm, but can still matter in a thick piece, begins at the least direct gap of 1.61 eV.", "Some polarisation reaches 1 per μm at 2.02 eV, and at 2.12 eV all of them do, a spread of 0.10 eV. By axis, it is first reached at 2.02 eV across c and 2.12 eV along c.", "Up to 9 eV, the mean ε₂, smoothed, has a peak of 20 at 4.8 eV.", "Light of 589 nm lies above the direct gap, so the index there is the real part of a complex one, which we haven't tested and which can change fast with the wavelength. The mean index rises by 0.8570 from 656 to 486 nm, for an Abbe number of 3.4, which doesn't count, since the crystal absorbs at or near those wavelengths.", "Sunlight (AM1.5G) offers 35.7 mA/cm² above the band gap of 1.30 eV, of which a film 500 nm thick on a mirror, with no reflection at its front, absorbs 16.0. With only the radiative loss of a perfect absorber with that gap, a film's efficiency would be 14.5%. That counts only direct absorption. With so indirect a gap a real film also absorbs with a phonon's help, as silicon does, and could be far more efficient.", "Spin–orbit coupling, which is left out, narrows the least direct gap by 0.12 eV, and may move the onsets by as much.", "The remaining notes are on the crystal's structure and ground state.", "At its size, the gap in r²SCAN is typically 20 to 40% too narrow, by our tests, and can be under half the real one."]}, "run_times": {"this_property": ["HSE06 single point with band energies (8 atoms, 5×5×5 k-mesh, bands at 2 k-points): 37 s on 16 vCPUs (AMD EPYC).", "r²SCAN single point with independent-particle optics, 2 runs (8 atoms, 200 k-points): 8 s (1 k-point for the optics, 12 empty bands) and 2.6 min (33 empty bands) on 4 vCPUs (AMD EPYC).", "Together these used 21 vCPU-minutes."]}}